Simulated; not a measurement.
{"material": "amorphous SiO₂/largely crystalline HfO₂ with an oxide layer of 50% B and 50% Ca, at 10.9×10¹⁴ cations/cm²", "family": "thinner and thicker dipole layers between amorphous silica and largely crystalline hafnia", "design": {"dopant": "B", "codopant": "Ca", "share": 50, "cations": 12}, "added_cations_1e14_per_cm2": {"B": 5.44, "Ca": 5.44}, "method": "Learned potentials made this structure. NEP89 quenched the two films, and PET-MAD relaxed them, and then, with every mass set to 25 u, melted the middle of the stack at 5000 K, held it at 3200 K for 4.5 ps, cooled it to 1400 K in 9 ps and then to 100 K, and relaxed it. r²SCAN at 500 eV (PAW, Γ point, dipole correction) then relaxed it for up to 12 steps, towards 0.12 eV/Å. Atoms tagged 0 stayed where the potentials put them, and those tagged 2 moved as one body. The undoped stacks' and crystalline oxides' values were calculated beforehand in the DFT code, with the same PAW files. A threshold shift is the vacuum step of a blank, which is the same stack with a layer of HfO₂, less this stack's. The blank's layer has as many cations as this one. What HSE06 adds to the blank is taken from a blank with eight. No cell was tested for whether bonds still join the silica to the hafnia.", "check_against_measurements": "At this dose the method failed its check. With La, Al and Y, mean shifts from the blank were 0.37 V off, where predicting no shift gives 0.29, though the three came out in the measured order. From the stack with no layer, which wasn't the check's zero, they were 0.20 V off. The measured values were interpolated or scaled from other doses, and the other elements and quantities are unchecked at this one. No measured shift was compared for B. No measured shift was compared for Ca.", "limits": "There is no silicon channel, gate metal or fixed charge, and the layer was put at the interface by hand. The potentials have no explicit long-range electrostatics. PET-MAD's energies favour large dipoles more than r²SCAN's do, so it probably exaggerates differences between layers. The slab's free faces can set its gap. The melt's height is fixed by an assumed volume for each oxide, which the added thickness mostly repeats.", "note": "This is one small glass. Its step scatters from glass to glass by 0.6 to 1.2 V, depending on the layer, so only the mean of many is a prediction. A state's shares are as the DFT code divides it among the atoms, and another division would give other shares.", "zero_of_the_shifts": "The blank only adds HfO₂ to HfO₂, which should shift nothing, yet its vacuum step lies 0.41 ± 0.05 V from that of the stack with no layer, for an unknown cause. So the zero of these shifts is unsure by about that much, and those from the blank were mostly more negative than the measured ones.", "threshold_shift_of_all_cells_V": {"mean": -0.853, "standard_error": 0.074, "cells": 128, "mean_from_the_stack_with_no_layer": -0.443}, "r2SCAN": {"vacuum_step_hafnia_less_silica_eV": -1.553, "slab_gap_eV": 4.153, "highest_filled_state_shares": {"O": 0.95, "Si": 0.03, "Hf": 0.01, "B": 0.0, "Ca": 0.02}, "lowest_empty_state_shares": {"O": 0.39, "Si": 0.0, "Hf": 0.6, "B": 0.0, "Ca": 0.0}, "threshold_shift_V": 0.196, "largest_force_left_eV_per_angstrom": 0.304, "dopants": {"B": {"effective_coordination_number": 2.81, "oxygen_bond_angstrom": 1.353, "share_of_its_oxygens_on_Si": 0.06, "share_of_its_oxygens_on_Hf": 0.76}, "Ca": {"effective_coordination_number": 5.48, "oxygen_bond_angstrom": 2.39, "share_of_its_oxygens_on_Si": 0.38, "share_of_its_oxygens_on_Hf": 0.62}}, "Si_O_Si_bridges": 45, "oxygens_on_one_Si": 7, "O_O_bonds": 0}, "structure_from_the_learned_potentials": {"cell_angstrom": [10.5, 10.5, 29.0], "elements": "O Si O Si O O O Si Si Si Si O O O O O O O Si O O O O O O O O Si Si O O O Si Si Si Si O O O O O Si O Si Si O O Si O O O Si Si Si O O Si O O O O O O O O O O Si Si O O Si O O O O Hf O Hf O Hf O O O O O O O Hf O O O O Hf O Hf Hf Hf Hf Hf O O O O O O O O Hf Hf O O O O O O O O Hf Hf O O Hf O Hf O O Hf O Hf O Hf O O Hf O Hf O Hf Hf O Hf O O O O O B Ca O O B Ca Ca O B O B O B O O O O B Ca Ca Ca O O O", "tags": "111000110111011110001100110111010010110011110001111000000001000001000001122112111111121221121221221122221211112111222112122222222112112122121122111111111111111111111111111", "positions_angstrom": [[8.16, 5.212, 11.834], [2.527, 9.835, 11.705], [6.223, 2.659, 9.203], [8.991, 2.382, 6.138], [5.299, 9.043, 7.037], [9.316, 6.219, 5.052], [2.789, 0.203, 13.046], [8.546, 0.895, 11.514], [4.609, 7.704, 7.62], [2.062, 5.014, 11.139], [5.051, 3.333, 10.061], [1.149, 8.959, 11.826], [9.418, 9.768, 7.4], [9.765, 1.545, 12.431], [7.052, 5.53, 9.587], [2.824, 6.479, 11.016], [4.445, 4.769, 9.452], [3.86, 3.095, 7.926], [1.38, 1.75, 6.497], [6.755, 5.609, 5.045], [2.744, 4.288, 12.372], [4.502, 7.654, 9.222], [10.026, 8.776, 5.051], [5.055, 3.831, 5.786], [5.836, 3.95, 11.369], [8.464, 1.387, 9.952], [8.08, 2.36, 7.492], [4.194, 7.356, 10.788], [9.581, 5.818, 11.229], [9.562, 7.358, 11.692], [10.437, 7.407, 7.25], [7.166, 1.116, 12.284], [5.292, 5.45, 5.718], [2.692, 6.386, 6.069], [2.887, 1.171, 9.25], [8.342, 5.941, 8.678], [5.551, 6.654, 11.438], [9.625, 5.614, 9.609], [0.071, 2.704, 6.411], [8.96, 0.892, 5.434], [1.972, 4.383, 9.614], [9.994, 0.923, 14.002], [0.509, 5.223, 11.717], [10.177, 8.767, 11.2], [9.948, 10.167, 5.902], [8.339, 5.241, 7.237], [8.464, 3.611, 5.219], [7.39, 1.648, 8.757], [8.966, 9.8, 11.537], [0.804, 1.654, 14.648], [3.803, 2.247, 10.21], [4.161, 2.634, 6.404], [5.199, 0.071, 7.552], [8.218, 5.172, 5.618], [0.951, 0.298, 5.899], [2.693, 2.35, 5.732], [10.4, 7.28, 5.619], [2.547, 5.174, 7.162], [3.906, 0.121, 8.531], [10.392, 8.726, 9.592], [8.208, 7.57, 8.519], [5.4, 6.366, 7.085], [3.919, 6.022, 5.035], [6.625, 0.3, 8.26], [1.715, 1.569, 8.061], [2.193, 0.302, 10.42], [4.995, 1.237, 6.426], [9.597, 8.398, 8.25], [3.162, 4.442, 8.49], [3.12, 7.67, 6.963], [1.366, 6.71, 5.218], [6.607, 5.403, 11.171], [4.855, 3.66, 15.035], [1.755, 9.746, 23.961], [1.756, 6.248, 23.965], [5.153, 4.858, 18.064], [4.06, 4.489, 19.815], [1.753, 2.745, 23.961], [3.996, 7.852, 16.094], [2.859, 9.965, 19.964], [1.125, 10.008, 18.634], [2.036, 4.095, 15.383], [5.224, 2.765, 20.294], [5.304, 6.254, 20.314], [6.366, 5.067, 13.802], [4.16, 4.498, 21.951], [5.732, 8.43, 15.201], [9.41, 4.504, 21.95], [2.906, 7.997, 23.537], [7.398, 0.154, 19.421], [10.273, 9.649, 20.187], [9.413, 7.996, 21.952], [2.786, 6.156, 19.99], [2.902, 0.996, 23.534], [6.681, 0.999, 22.148], [1.415, 6.138, 18.46], [0.32, 9.746, 22.432], [5.571, 6.248, 22.436], [3.677, 8.045, 19.84], [9.234, 7.776, 19.743], [9.407, 1.002, 21.949], [1.435, 4.498, 22.147], [9.446, 9.75, 23.9], [9.444, 2.75, 23.901], [0.07, 6.262, 20.302], [9.448, 6.248, 23.907], [8.23, 2.941, 19.579], [2.627, 6.368, 16.795], [1.995, 10.243, 14.978], [9.377, 4.492, 19.74], [6.685, 4.499, 22.145], [8.049, 8.303, 15.072], [1.922, 1.482, 18.804], [5.4, 9.678, 20.194], [4.156, 0.997, 21.951], [7.007, 6.247, 23.964], [4.197, 9.749, 23.909], [4.41, 5.935, 15.08], [3.983, 1.185, 19.784], [8.152, 0.998, 23.533], [2.0, 8.121, 18.693], [4.197, 6.245, 23.905], [8.156, 7.997, 23.535], [1.44, 7.997, 22.145], [2.903, 4.495, 23.535], [7.004, 2.75, 23.962], [6.687, 7.996, 22.147], [5.567, 2.749, 22.435], [7.006, 9.746, 23.962], [9.018, 1.175, 19.776], [10.139, 7.64, 18.048], [5.568, 9.747, 22.436], [0.328, 2.704, 20.232], [8.093, 5.986, 19.414], [0.317, 2.748, 22.432], [1.027, 9.848, 16.676], [8.154, 4.498, 23.535], [1.431, 0.997, 22.145], [3.579, 4.518, 16.506], [0.319, 6.249, 22.436], [9.274, 3.988, 15.112], [6.31, 6.474, 18.481], [4.162, 8.003, 21.954], [4.194, 2.747, 23.904], [8.551, 1.112, 14.691], [10.046, 0.918, 18.184], [2.619, 4.239, 18.296], [6.659, 9.562, 19.6], [0.494, 2.753, 16.675], [3.112, 1.436, 15.853], [4.709, 7.774, 18.116], [9.81, 5.095, 14.988], [7.13, 9.952, 13.911], [10.077, 8.28, 15.814], [6.896, 6.891, 16.631], [5.301, 4.907, 14.551], [3.719, 9.841, 16.449], [1.613, 2.399, 19.781], [2.726, 2.81, 20.444], [6.921, 7.826, 15.627], [3.796, 8.798, 11.466], [10.428, 6.209, 14.828], [2.524, 8.243, 14.753], [0.048, 9.878, 14.129], [3.839, 0.69, 16.742], [7.521, 3.113, 13.69], [2.881, 2.62, 13.833], [2.107, 6.012, 14.043], [7.224, 8.337, 19.305], [10.468, 4.653, 18.108], [4.479, 1.144, 17.847]]}, "structure_after_r2SCAN": {"cell_angstrom": [10.5, 10.5, 29.0], "elements": "O Si O Si O O O Si Si Si Si O O O O O O O Si O O O O O O O O Si Si O O O Si Si Si Si O O O O O Si O Si Si O O Si O O O Si Si Si O O Si O O O O O O O O O O Si Si O O Si O O O O Hf O Hf O Hf O O O O O O O Hf O O O O Hf O Hf Hf Hf Hf Hf O O O O O O O O Hf Hf O O O O O O O O Hf Hf O O Hf O Hf O O Hf O Hf O Hf O O Hf O Hf O Hf Hf O Hf O O O O O B Ca O O B Ca Ca O B O B O B O O O O B Ca Ca Ca O O O", "tags": "111000110111011110001100110111010010110011110001111000000001000001000001122112111111121221121221221122221211112111222112122222222112112122121122111111111111111111111111111", "positions_angstrom": [[8.284, 5.091, 11.845], [2.52, 9.813, 11.584], [6.207, 2.662, 9.152], [8.991, 2.382, 6.138], [5.299, 9.043, 7.037], [9.316, 6.219, 5.052], [2.832, 0.242, 12.876], [8.544, 0.883, 11.421], [4.609, 7.704, 7.62], [2.079, 5.046, 11.038], [5.057, 3.335, 10.035], [1.156, 8.936, 11.779], [9.418, 9.768, 7.4], [9.76, 1.559, 12.308], [7.12, 5.556, 9.723], [2.785, 6.525, 10.904], [4.435, 4.772, 9.45], [3.86, 3.095, 7.926], [1.38, 1.75, 6.497], [6.755, 5.609, 5.045], [2.839, 4.32, 12.218], [4.51, 7.681, 9.198], [10.026, 8.776, 5.051], [5.055, 3.831, 5.786], [5.846, 3.879, 11.347], [8.491, 1.376, 9.878], [8.08, 2.36, 7.492], [4.191, 7.359, 10.741], [9.609, 5.782, 11.185], [9.564, 7.33, 11.665], [10.437, 7.407, 7.25], [7.146, 1.113, 12.157], [5.292, 5.45, 5.718], [2.692, 6.386, 6.069], [2.886, 1.179, 9.224], [8.342, 5.941, 8.678], [5.505, 6.672, 11.392], [9.679, 5.629, 9.562], [0.071, 2.704, 6.411], [8.96, 0.892, 5.434], [1.938, 4.365, 9.558], [9.973, 0.932, 13.864], [0.563, 5.241, 11.691], [10.169, 8.744, 11.178], [9.948, 10.167, 5.902], [8.339, 5.241, 7.237], [8.464, 3.611, 5.219], [7.377, 1.651, 8.735], [8.949, 9.781, 11.507], [0.807, 1.65, 14.475], [3.8, 2.238, 10.202], [4.161, 2.634, 6.404], [5.199, 0.071, 7.552], [8.218, 5.172, 5.618], [0.951, 0.298, 5.899], [2.693, 2.35, 5.732], [10.4, 7.28, 5.619], [2.547, 5.174, 7.162], [3.906, 0.121, 8.531], [10.402, 8.726, 9.58], [8.208, 7.57, 8.519], [5.4, 6.366, 7.085], [3.919, 6.022, 5.035], [6.625, 0.3, 8.26], [1.715, 1.569, 8.061], [2.139, 0.293, 10.343], [4.995, 1.237, 6.426], [9.597, 8.398, 8.25], [3.162, 4.442, 8.49], [3.12, 7.67, 6.963], [1.366, 6.71, 5.218], [6.612, 5.384, 11.393], [5.101, 3.737, 14.601], [1.731, 9.681, 23.604], [1.732, 6.184, 23.608], [5.202, 4.783, 17.711], [4.079, 4.407, 19.446], [1.729, 2.681, 23.604], [4.026, 7.85, 15.732], [2.868, 9.882, 19.649], [1.135, 9.919, 18.367], [2.163, 4.044, 15.055], [5.225, 2.694, 19.94], [5.297, 6.202, 19.941], [6.385, 5.266, 13.269], [4.136, 4.434, 21.595], [5.776, 8.329, 14.836], [9.386, 4.439, 21.593], [2.882, 7.932, 23.18], [7.385, 0.089, 19.044], [10.254, 9.581, 19.882], [9.389, 7.931, 21.595], [2.796, 6.057, 19.608], [2.878, 0.932, 23.177], [6.657, 0.934, 21.791], [1.455, 6.076, 18.09], [0.296, 9.682, 22.075], [5.547, 6.183, 22.079], [3.71, 7.958, 19.484], [9.231, 7.714, 19.407], [9.382, 0.938, 21.592], [1.411, 4.434, 21.79], [9.422, 9.686, 23.543], [9.42, 2.686, 23.544], [0.075, 6.201, 19.941], [9.424, 6.183, 23.55], [8.248, 2.882, 19.2], [2.729, 6.303, 16.454], [2.011, 10.255, 14.733], [9.386, 4.43, 19.374], [6.661, 4.435, 21.789], [8.093, 8.187, 14.75], [1.949, 1.406, 18.486], [5.403, 9.598, 19.835], [4.132, 0.933, 21.594], [6.983, 6.183, 23.607], [4.173, 9.684, 23.552], [4.425, 5.947, 14.645], [3.991, 1.108, 19.449], [8.128, 0.934, 23.176], [2.048, 8.04, 18.341], [4.173, 6.181, 23.548], [8.132, 7.932, 23.179], [1.416, 7.933, 21.788], [2.878, 4.431, 23.178], [6.98, 2.685, 23.606], [6.663, 7.932, 21.79], [5.543, 2.684, 22.078], [6.982, 9.682, 23.605], [9.001, 1.106, 19.42], [10.168, 7.646, 17.737], [5.544, 9.682, 22.079], [0.336, 2.632, 19.879], [8.107, 5.921, 19.036], [0.293, 2.684, 22.075], [1.135, 9.79, 16.433], [8.13, 4.434, 23.178], [1.407, 0.933, 21.788], [3.711, 4.488, 16.13], [0.295, 6.184, 22.079], [9.135, 3.96, 14.91], [6.332, 6.414, 18.111], [4.138, 7.939, 21.597], [4.17, 2.683, 23.547], [8.527, 1.058, 14.541], [10.073, 0.817, 17.875], [2.674, 4.128, 17.877], [6.656, 9.49, 19.226], [0.816, 2.696, 16.516], [3.136, 1.495, 15.623], [4.745, 7.738, 17.748], [9.729, 5.057, 14.843], [7.147, 9.897, 13.687], [10.107, 8.268, 15.526], [6.884, 6.734, 16.236], [5.343, 5.015, 14.084], [3.861, 9.87, 15.987], [1.625, 2.329, 19.458], [2.73, 2.774, 20.101], [6.952, 7.702, 15.258], [3.8, 8.813, 11.397], [10.433, 6.111, 14.778], [2.481, 8.23, 14.494], [0.052, 9.893, 13.947], [3.913, 0.685, 16.412], [7.445, 3.056, 13.54], [2.907, 2.563, 13.488], [2.035, 5.998, 13.822], [7.226, 8.266, 18.936], [10.514, 4.599, 17.766], [4.548, 1.074, 17.538]]}, "run_times": ["melt and quench of 2 cells with the learned potential PET-MAD, 64 runs (171 atoms): 2,069 to 6,524 s each on 4 vCPUs (AMD EPYC, Intel Xeon).", "r²SCAN relaxation, 128 runs (171 atoms): 123 to 849 s each on 16 vCPUs (AMD EPYC, Intel Xeon).", "HSE06 single point, 4 runs (171 atoms): 473 to 707 s each on 16 vCPUs (AMD EPYC)."]}